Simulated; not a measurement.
{"formula": "CuZn2GaTe4", "space_group": "I-42m", "property": "shifts of the vibrations at Γ with pressure", "method": {"name": "harmonic modes at Γ, from force constants by displacements in r²SCAN+rVV10, in cells with 2% less and more volume, with the shape and atoms relaxed", "program": "The DFT code, with our own scripts for the modes and their slopes", "known_error": "In our tests on 14 insulators without moments, half of 62 measured slopes, all under 10 cm⁻¹ per GPa, were met within 0.4, and nine in ten within 1.1."}, "notes": ["A Grüneisen parameter is −d ln ν/d ln V, and a slope is that times the frequency over the bulk modulus, both at zero pressure and 0 K.", "In our tests, two codes' Grüneisen parameters differed by up to 0.15 for lines above 170 cm⁻¹, and mostly by up to 0.4 for those from 90 to 150, and none under 90 was compared. For a line near 90 cm⁻¹ that pressure softens fast, they were −5.9 and −4.4.", "Polar modes are taken at their transverse frequencies.", "The values leave out spin–orbit coupling.", "The remaining notes are on the crystal's structure and ground state.", "r²SCAN+rVV10 puts Cu's and Ag's filled d levels too high, so such a compound's gap is typically 0.6 to 1.1 eV too narrow, and can close.", "With spin–orbit coupling a gap in r²SCAN+rVV10 is usually too narrow, so it needn't be nearer the real one than the gap without."], "structure": {"cell": {"a": 6.041, "c": 12.051}, "sites": [["Cu", "2a", 0, 0, 0], ["Zn", "4d", 0, 0.5, 0.25], ["Ga", "2b", 0, 0, 0.5], ["Te", "8i", 0.245, 0.245, 0.1228]], "relaxed_in": "r²SCAN+rVV10", "starting_structure": "a calculated one from the Materials Project"}, "values": {"highest_mode_slope_cm-1_per_GPa": 5.3, "highest_mode_gruneisen_parameter": 1.43, "least_gruneisen_parameter_of_modes_from_50_cm-1": -1.5, "modes": [{"frequency_cm-1": 56, "symmetry": "E", "allowed_in": "Raman and infrared", "gruneisen_parameter": -1.5, "slope_cm-1_per_GPa": -1.5, "kinetic_energy_and_motion": "Te 55%, Zn 23%, Cu 15%"}, {"frequency_cm-1": 71, "symmetry": "B1", "allowed_in": "Raman", "gruneisen_parameter": 0.0, "slope_cm-1_per_GPa": 0.0, "kinetic_energy_and_motion": "Zn 54%, Te 46%"}, {"frequency_cm-1": 76, "symmetry": "E", "allowed_in": "Raman and infrared", "gruneisen_parameter": -0.3, "slope_cm-1_per_GPa": -0.4, "kinetic_energy_and_motion": "Te 57%, Zn 23%"}, {"frequency_cm-1": 77, "symmetry": "B2", "allowed_in": "Raman and infrared", "gruneisen_parameter": -0.1, "slope_cm-1_per_GPa": -0.1, "kinetic_energy_and_motion": "Te 49%, Cu 30%, Ga 21%"}, {"frequency_cm-1": 134, "symmetry": "A2", "allowed_in": "neither Raman nor infrared", "gruneisen_parameter": 1.4, "slope_cm-1_per_GPa": 3.5, "kinetic_energy_and_motion": "Te 100%"}, {"frequency_cm-1": 136, "symmetry": "A1", "allowed_in": "Raman", "gruneisen_parameter": 1.6, "slope_cm-1_per_GPa": 3.9, "kinetic_energy_and_motion": "Te 100%"}, {"frequency_cm-1": 149, "symmetry": "A1", "allowed_in": "Raman", "gruneisen_parameter": 1.4, "slope_cm-1_per_GPa": 3.9, "kinetic_energy_and_motion": "Te 100%"}, {"frequency_cm-1": 154, "symmetry": "E", "allowed_in": "Raman and infrared", "gruneisen_parameter": 2.0, "slope_cm-1_per_GPa": 5.7, "kinetic_energy_and_motion": "Cu 57%, Zn 29%; stretches Cu–Te"}, {"frequency_cm-1": 165, "symmetry": "B2", "allowed_in": "Raman and infrared", "gruneisen_parameter": 2.1, "slope_cm-1_per_GPa": 6.4, "kinetic_energy_and_motion": "Cu 59%, Te 27%; stretches Cu–Te"}, {"frequency_cm-1": 180, "symmetry": "E", "allowed_in": "Raman and infrared", "gruneisen_parameter": 2.06, "slope_cm-1_per_GPa": 6.8, "kinetic_energy_and_motion": "Zn 49%, Te 41%; stretches Zn–Te"}, {"frequency_cm-1": 182, "symmetry": "E", "allowed_in": "Raman and infrared", "gruneisen_parameter": 2.01, "slope_cm-1_per_GPa": 6.7, "kinetic_energy_and_motion": "Zn 57%, Te 41%; stretches Zn–Te"}, {"frequency_cm-1": 184, "symmetry": "B2", "allowed_in": "Raman and infrared", "gruneisen_parameter": 1.66, "slope_cm-1_per_GPa": 5.5, "kinetic_energy_and_motion": "Zn 69%, Te 27%; stretches Zn–Te"}, {"frequency_cm-1": 190, "symmetry": "B1", "allowed_in": "Raman", "gruneisen_parameter": 1.97, "slope_cm-1_per_GPa": 6.8, "kinetic_energy_and_motion": "Te 54%, Zn 46%; stretches Zn–Te"}, {"frequency_cm-1": 204, "symmetry": "E", "allowed_in": "Raman and infrared", "gruneisen_parameter": 1.46, "slope_cm-1_per_GPa": 5.4, "kinetic_energy_and_motion": "Ga 68%, Te 30%"}, {"frequency_cm-1": 205, "symmetry": "B2", "allowed_in": "Raman and infrared", "gruneisen_parameter": 1.43, "slope_cm-1_per_GPa": 5.3, "kinetic_energy_and_motion": "Ga 65%, Te 31%"}], "bulk_modulus_GPa": 55, "percent_change_of_axes_for_1_percent_of_volume": {"a": 0.34, "c": 0.33}}, "ground_state": {"method": "r²SCAN+rVV10", "program": "dft", "energy_above_hull_meV_per_atom": 5, "magnetic_order": "none"}, "notes_on_the_results": {"notes": ["A separate calculation of its harmonic spectrum, by frozen waves, found no imaginary mode at its own wavevectors."]}, "run_times": {"this_property": ["r²SCAN+rVV10 relaxation in a fixed cell, 5 runs (8 atoms, 200 k-points): from 9 s (1 step) to 15 s (3 steps) on 16 vCPUs (AMD EPYC), summing to 54 s.", "r²SCAN+rVV10 finite-difference Γ-point phonons with their ground state, 4 runs (8 atoms): from 46 s (5×5×5 k-mesh) to 2.1 min (392 k-points) on 16 vCPUs (AMD EPYC), summing to 6.9 min.", "Together these used 2.1 vCPU-hours."]}}